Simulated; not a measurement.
{"formula": "NiPd3Te2", "space_group": "Ibam", "property": "band gap", "method": {"name": "HSE06, without phonons or spin–orbit coupling", "program": "dft", "known_error": "In our tests HSE06 closed several narrow gaps, of up to 0.3 eV, and an optical one of 0.75 eV. A zero can also be false where the real crystal has a lower symmetry."}, "notes": ["The calculation keeps the crystal's symmetry, so it could miss a gap that needs orbitals or charges to order, or atoms to pair."], "structure": {"cell": {"a": 6.116, "b": 12.403, "c": 5.71}, "sites": [["Ni", "4a", 0, 0, 0.25], ["Pd", "4b", 0.5, 0, 0.25], ["Pd", "8j", 0.2171, 0.145, 0], ["Te", "8j", 0.2304, 0.8643, 0]], "relaxed_in": "r²SCAN", "starting_structure": "a calculated one from the Alexandria database"}, "values": {"band_gap_eV": 0.0, "band_gap_with_spin_orbit_eV": null}, "ground_state": {"method": "r²SCAN", "program": "dft", "energy_above_hull_meV_per_atom": 115, "band_gap_eV": 0.0, "band_gap_with_spin_orbit_eV": 0.0, "magnetic_order": "none"}, "notes_on_the_results": {"notes": ["HSE06 with spin–orbit coupling wasn't run, since so plain a metal would have no gap with it either."]}, "run_times": {"this_property": ["HSE06 single point with band energies (12 atoms, 75 k-points, bands at 10 k-points): 74 s on 16 vCPUs (Intel Xeon).", "HSE06 single point (12 atoms, 75 k-points): 42 s on 16 vCPUs (Intel Xeon).", "Together these used 31 vCPU-minutes."]}}